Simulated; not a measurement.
{"formula": "BaS2", "space_group": "C2/c", "property": "electronic permittivity and Born charges", "method": {"name": "HSE06 perturbation theory, with the ions held, on the structure from r²SCAN+rVV10", "program": "dft", "known_error": "In our tests of HSE06 on 19 crystals without moments, the electronic permittivity was typically 2% from the measured one, and at worst 35% too low."}, "notes": ["Those differ slightly, which adds to the error of any difference between the runs, and can by itself fail a check.", "The indices and the reflectance, at normal incidence, hold well below the gap and above the vibrations, and the polarisability is by Clausius and Mossotti's relation. A single permittivity is a mean over directions, and the single index and the reflectance follow from the mean electronic permittivity. The principal indices are listed lowest first, and the birefringence is their spread.", "Tensors have x along a and y in the plane of a and b, and a Born tensor is that of the atom at its site's listed position, with a row for each direction of the field.", "The structure's stability wasn't tested in HSE06.", "The remaining notes are on the crystal's structure and ground state.", "The gap in r²SCAN+rVV10 is typically 20 to 30% too narrow, by our tests."], "caution": "The crystal's structure or ground state is in some doubt; see the notes after the results.", "values": {"electronic_permittivity": 4.47, "refractive_index": 2.11, "principal_refractive_indices": [1.979, 2.051, 2.296], "birefringence": 0.316, "reflectance_below_the_gap": 0.128, "electronic_polarisability_Å3_per_formula_unit": 11.2, "electronic_permittivity_tensor": [[5.27, 0, 0.02], [0, 4.21, 0], [0.02, 0, 3.92]], "born_charges_e": [{"site": "Ba", "mean": 2.63, "tensor": [[2.5, 0, 0.13], [0, 2.62, 0], [0.18, 0, 2.77]]}, {"site": "S", "mean": -1.32, "tensor": [[-1.25, -0.25, -0.06], [-0.17, -1.31, -0.04], [-0.09, -0.06, -1.39]]}]}, "structure": {"cell": {"a": 9.302, "b": 4.739, "c": 9.03, "beta": 118.32}, "sites": [["Ba", "4e", 0, 0.1437, 0.25], ["S", "8f", 0.1612, 0.353, 0.0221]], "relaxed_in": "r²SCAN+rVV10", "starting_structure": "a measured one from the Crystallography Open Database"}, "ground_state": {"method": "r²SCAN+rVV10", "program": "dft", "energy_above_hull_meV_per_atom": 6, "magnetic_order": "none"}, "notes_on_the_results": {"notes": ["The remaining notes are on the crystal's structure and ground state.", "Learned potentials relaxed some other structures of this formula and put them higher, and DFT didn't calculate them, so one may still be lower."]}, "run_times": {"this_property": ["HSE06 single point (6 atoms, 24 k-points): 10 s on 16 vCPUs (AMD EPYC).", "HSE06 DFPT permittivity and Born charges with their ground state (6 atoms, 24 k-points): 4.0 min on 16 vCPUs (AMD EPYC).", "HSE06 DFPT permittivity and Born charges with their ground state (6 atoms, 108 k-points, 144-point k-mesh for the field's response in a reduced basis, 3×3×3 k-mesh for the exact exchange in that response): 14 min on 32 vCPUs (AMD EPYC).", "r²SCAN DFPT permittivity and Born charges with their ground state (6 atoms, 24 k-points): 40 s on 4 vCPUs (AMD EPYC).", "r²SCAN DFPT permittivity and Born charges with their ground state (6 atoms, 98 k-points, 98-point k-mesh for the density and further k-points of its own for the field's response): 14 s on 16 vCPUs (AMD EPYC).", "Together these used 8.5 vCPU-hours."]}}